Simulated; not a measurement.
{"formula": "Bi2Fe2Al2O9", "space_group": "Pbam", "property": "refractive index and optical absorption", "method": {"name": "r²SCAN+U by independent particles, moved to HSE06's gap, without excitons, local fields, phonons or spin–orbit coupling", "program": "dft", "known_error": "We have no test on magnets, and in our tests on 54 other crystals with direct gaps over 1.2 eV, it missed the refractive index measured below the gap by 3% on average."}, "notes": ["In a magnet one shift for all transitions is crude, and those within an ion's own shell, which colour many such crystals, are missing. If p, d or f levels of Bi form a band edge, spin–orbit coupling mixes them, which can brighten a weak or forbidden transition, though not one that parity forbids.", "Spin–orbit coupling, which is left out, narrows the band gap by an estimated 0.06 eV, and may move the onsets by as much.", "The onsets share the error of HSE06's gap. In our tests on 44 magnetic insulators of 3d metals, HSE06 missed the measured gap, mostly an edge of absorption, by 0.7 eV on average, and was usually too wide.", "The remaining notes are on the crystal's structure and ground state.", "In our tests on oxides, the gap in r²SCAN with a U missed measured ones by 0.5 eV on average, and was about as often too wide as too narrow.", "r²SCAN+U can choose the wrong magnetic order, or give one to a crystal that really has none."], "caution": "The crystal's structure or ground state is in some doubt; see the notes after the results.", "structure": {"cell": {"a": 7.925, "b": 8.326, "c": 5.906}, "sites": [["Bi", "4g", 0.1827, 0.3218, 0], ["Fe", "4e", 0, 0, 0.2641], ["Al", "4h", 0.1428, 0.6579, 0.5], ["O", "2d", 0, 0.5, 0.5], ["O", "4g", 0.1519, 0.0614, 0], ["O", "4h", 0.146, 0.0901, 0.5], ["O", "8i", 0.1252, 0.7828, 0.2521]], "relaxed_in": "r²SCAN+U (U = 2.5 eV on Fe)", "starting_structure": "a calculated one from the Materials Project"}, "values": {"refractive_index_at_long_wavelengths": 2.05, "electronic_permittivity": 4.21, "refractive_index_at_589_nm": 2.12, "refractive_index_at_589_nm_by_polarisation": {"along a": 2.12, "along b": 2.12, "along c": 2.11}, "birefringence_at_long_wavelengths": 0.014, "birefringence_at_589_nm": 0.016, "abbe_number": 22, "onset_of_direct_absorption_at_1_per_μm_eV": 3.81, "onset_above_band_gap_eV": 0.09, "onset_of_direct_absorption_at_10_per_μm_eV": 4.24, "direct_absorption_at_589_nm_per_μm": 0, "efficiency_of_an_ideal_solar_cell_0.5_μm_thick_by_direct_absorption_percent": 0.2}, "ground_state": {"method": "r²SCAN+U", "program": "dft", "energy_above_hull_meV_per_atom": 19, "magnetic_order": "antiferromagnetic"}, "notes_on_the_results": {"notes": ["Every transition is moved up by 1.05 eV, which makes the least direct gap 3.78 eV, as in HSE06. The band gap in HSE06 is 3.72 eV, and without phonons nothing is absorbed between the two.", "The transition across r²SCAN+U's least direct gap, at Γ, is weak: its Kane energy 2|p|²/m is 0.01 eV, as a mean over polarisations (0.01 along a, 0.03 along b and 0.00 along c). That is summed over the 2 transitions within about 0.03 eV of the lowest. The first transition at that point whose mean Kane energy is 1 eV or more lies 1.78 eV higher.", "The polarisations' onsets lie close together: their spread, from where one reaches 1 per μm to where all do, is 0.03 eV.", "Up to 11 eV, the mean ε₂, smoothed by 0.1 eV, has peaks of 2.4 at 4.5 eV and 6.3 at 7.1 eV.", "The remaining notes are on the crystal's structure and ground state.", "In rougher runs, whose k-points may differ, another magnetic order lies only 0.3 meV per Fe above the one that is given, and has a gap in r²SCAN+U that is about 0.5 eV narrower."]}, "run_times": {"this_property": ["HSE06 single point with band energies (30 atoms, 24 k-points, bands at 4 k-points, spin-polarised): 94 s on 16 vCPUs (AMD EPYC).", "r²SCAN+U single point with independent-particle optics (30 atoms, 120 k-points, 60-point k-mesh for the optics, 228 bands, k·p interpolation between the k-points, spin-polarised): 1.8 min on 16 vCPUs (AMD EPYC).", "r²SCAN+U single point with independent-particle optics (30 atoms, 120 k-points, 1 k-point for the optics, 66 empty bands, spin-polarised): 85 s on 16 vCPUs (AMD EPYC).", "Together these used 76 vCPU-minutes."]}}